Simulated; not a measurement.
{"formula": "ScRhO3", "space_group": "Cmcm", "property": "band gap", "method": {"name": "HSE06, without phonons or spin–orbit coupling, but for the values that name the coupling", "program": "dft", "known_error": "In our tests on 13 compounds of Ru, Rh or Os without moments, to which it gave under 2.3 eV, HSE06's gap was always wider than the measured one, by 0.35 eV on average."}, "notes": ["If this gap lies between the filled and the empty d levels of Rh, excitations within that shell can absorb light far below it.", "Coordinates of k are in the reciprocal axes of the conventional cell."], "caution": "The crystal's structure or ground state is in some doubt; see the notes after the results.", "structure": {"cell": {"a": 3.039, "b": 9.497, "c": 6.979}, "sites": [["Sc", "4c", 0, 0.2472, 0.25], ["Rh", "4a", 0, 0, 0], ["O", "4c", 0, 0.8968, 0.25], ["O", "8f", 0, 0.3586, 0.5549]], "relaxed_in": "r²SCAN", "starting_structure": "a calculated one from the Alexandria database"}, "values": {"band_gap_eV": 3.29, "gap_type": "indirect", "valence_top_at": "zone-boundary point k = (0, 1, 0)", "conduction_bottom_at": "Γ", "least_direct_gap_eV": 3.4, "least_direct_gap_at": "Γ", "band_gap_with_spin_orbit_eV": 3.28}, "ground_state": {"method": "r²SCAN", "program": "dft", "energy_above_hull_meV_per_atom": 42, "band_gap_eV": 1.67, "magnetic_order": "none"}, "notes_on_the_results": {"notes": ["The gap with spin–orbit coupling is HSE06's, less the 0.01 eV that the coupling takes from the gap in r²SCAN on this structure.", "The remaining notes are on the crystal's structure and ground state.", "Another structure of this formula, one from the Materials Project in space group P2_1/c, lies 40 meV per atom below the crystal."]}, "run_times": {"this_property": ["HSE06 single point with band energies (10 atoms, 96 k-points, bands at 3 k-points): 8 s on 16 vCPUs (AMD EPYC).", "r²SCAN+SOC single point with band energies (10 atoms, 96 k-points, with a search for the band edges over many further k-points): 12 s on 16 vCPUs (Intel Xeon).", "Together these used 5.3 vCPU-minutes.", "Of these, the runs added for a study of the band edges with spin–orbit coupling (methods run: r²SCAN+SOC) used 3.2 vCPU-minutes.", "A calculation may also rest on runs that weren't added for it."]}}